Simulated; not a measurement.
{"formula": "Sr3In", "space_group": "P4/mmm", "property": "magnetic moments under pressure", "method": {"name": "r²SCAN, from cells of slightly less and more volume with the shape and atoms relaxed, at 0 K", "program": "dft", "known_error": "In our tests of r²SCAN on three strongly magnetic metals, the net moment's fall with pressure was within 12% of the measured one in two of them, but three times too small in YFe₂, and in 29 crystals whose d ln m/d ln V was 1 or more, another meta-GGA found no magnetic order in half, and typically differed by a factor of two in the rest."}, "caution": "The crystal's structure or ground state is in some doubt; see the notes after the results.", "values": {"log_moment_slope_with_log_volume": -0.47, "hydrostatic_bulk_modulus_GPa": 17.9}, "structure": {"cell": {"a": 4.139, "c": 10.466}, "sites": [["Sr", "1a", 0, 0, 0], ["Sr", "2h", 0.5, 0.5, 0.3149], ["In", "1b", 0, 0, 0.5]], "relaxed_in": "r²SCAN", "starting_structure": "a calculated one from the Alexandria database"}, "ground_state": {"method": "r²SCAN", "program": "dft", "energy_above_hull_meV_per_atom": 65, "magnetic_order": "ferromagnetic", "kind_of_order_is_decided_in_this_method": false}, "notes_on_the_results": {"notes": ["With 2% less and more volume (steps of 0.02 in ln V), and the shape and atoms relaxed, in the same magnetic order, the pressure changes by +0.37 and −0.34 GPa, which is a bulk modulus of 17.9 GPa. Each 1% of volume changes a by 0.29% and c by 0.42%.", "The integral of the spin density's size, which is 0.12 μB per atom, changes by +1.06% when squeezed and by −0.84% when stretched, so d ln m/d ln V is −0.47. The net moment changes by +0.008 and −0.008 μB per formula unit.", "The remaining notes are on the crystal's structure and ground state.", "The magnetic order is undecided, since the lowest states are too close to rank with confidence. DFT often gives a metal weak moments that the real one lacks, so this one's may not be real."]}, "run_times": {"this_property": ["r²SCAN relaxation in a fixed cell, 5 runs (4 atoms, 1,152 k-points, spin-polarised): from 9 s (1 step) to 35 s (3 steps) on 16 vCPUs, summing to 94 s."]}}